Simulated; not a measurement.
{"formula": "Ba3B6O11(OH)2", "space_group": "Pc", "property": "phonon spectrum", "method": {"name": "harmonic phonons by finite displacements in r²SCAN", "program": "The DFT code for the forces and phonopy 4.13 for the interpolation, with our own scripts for the force constants and sums", "known_error": "In our tests of r²SCAN on insulators without moments, the highest optical frequency at Γ, without any longitudinal shift, was typically 1.3% from the measured one (91 crystals) and the entropy at 298 K 1.2% (62), with nine in ten within about 6 and 4%, but one soft polar mode was 30% too low."}, "notes": ["The force constants are from frozen waves at 8 distinct wavevectors, on a superlattice that is at least 13 Å across.", "The LO–TO splitting is from Born charges and ε∞ found by perturbation theory with r²SCAN.", "The optical frequencies at Γ are without the shift of the longitudinal modes.", "The sums over the modes are given whether or not the crystal survives to each temperature, and leave out anharmonicity and thermal expansion.", "An instability between the calculated wavevectors could be missed, as could a weak one to a uniform strain.", "The Debye temperature is that of a Debye spectrum with the same mean frequency, and can lie far from the usual one, which rests on the sound waves.", "The dispersion's lines are in the reciprocal axes of the conventional cell, and run from Γ up to the wave that doubles the primitive cell. A point with * is interpolated, which is least sure for the lowest branches, and can make a real mode imaginary. At ζ = 0 the longitudinal modes have their shift for that direction. Only the lowest and the highest modes are listed, and … stands for the rest.", "Wavevectors q are in the reciprocal axes of the conventional cell.", "The remaining notes are on the crystal's structure and ground state.", "The gap in r²SCAN is typically 20 to 30% too narrow, by our tests."], "structure": {"cell": {"a": 6.97, "b": 7.031, "c": 11.327, "beta": 90.2}, "sites": [["Ba", "2a", 0, 0.1451, 0], ["Ba", "2a", 0.2991, 0.2489, 0.673], ["Ba", "2a", 0.6217, 0.2318, 0.2899], ["H", "2a", 0.6217, 0.0653, 0.5855], ["H", "2a", 0.8641, 0.3762, 0.8223], ["B", "2a", 0.1699, 0.2573, 0.2894], ["B", "2a", 0.3118, 0.4958, 0.9304], ["B", "2a", 0.4893, 0.185, 0.9715], ["B", "2a", 0.6519, 0.4942, 0.0293], ["B", "2a", 0.8049, 0.2598, 0.6633], ["B", "2a", 0.9773, 0.3542, 0.4713], ["O", "2a", 0.0181, 0.2283, 0.3667], ["O", "2a", 0.1398, 0.4782, 0.5], ["O", "2a", 0.2106, 0.1375, 0.2011], ["O", "2a", 0.2852, 0.4189, 0.3098], ["O", "2a", 0.346, 0.2884, 0.9129], ["O", "2a", 0.4758, 0.4167, 0.4868], ["O", "2a", 0.494, 0.0041, 0.4645], ["O", "2a", 0.6261, 0.2838, 0.0374], ["O", "2a", 0.6713, 0.0932, 0.6664], ["O", "2a", 0.702, 0.4391, 0.6474], ["O", "2a", 0.8082, 0.4692, 0.4442], ["O", "2a", 0.9079, 0.2651, 0.7778], ["O", "2a", 0.9426, 0.2223, 0.5685]], "relaxed_in": "r²SCAN", "starting_structure": "a measured one from the Crystallography Open Database"}, "values": {"has_imaginary_modes": false, "highest_frequency_cm-1": 3437, "optical_frequencies_at_gamma_cm-1": [53, 59, 62, 65, 68, 71, 78, 86, 88, 89, 96, 99, 106, 107, 111, 112, 118, 127, 134, 139, 144, 147, 148, 154, 164, 165, 168, 169, 174, 180, 182, 183, 187, 200, 208, 258, 262, 269, 270, 296, 297, 302, 305, 328, 332, 333, 336, 355, 357, 365, 370, 386, 389, 392, 396, 426, 426, 459, 465, 472, 473, 486, 486, 491, 492, 547, 553, 556, 558, 568, 568, 616, 618, 628, 635, 646, 646, 694, 698, 701, 705, 708, 710, 719, 720, 729, 730, 745, 747, 759, 764, 775, 775, 829, 830, 882, 882, 898, 901, 908, 916, 922, 928, 937, 938, 943, 944, 965, 975, 986, 991, 1004, 1020, 1023, 1041, 1042, 1053, 1054, 1067, 1075, 1083, 1087, 1099, 1112, 1118, 1207, 1211, 1262, 1263, 1300, 1308, 1318, 1321, 1385, 1405, 1413, 1418, 3051, 3068, 3425, 3432], "highest_longitudinal_frequency_at_gamma_cm-1": 3437, "frequencies_at_zone_boundary_cm-1": {"q = (0, 1/2, 0)": [32, 53, 59, 63, 64, 70, 74, 75, 82, 84, 84, 87, 91, 97, 98, 104, 112, 116, 119, 122, 122, 125, 135, 142, 147, 149, 161, 164, 168, 172, 177, 178, 183, 186, 192, 194, 199, 204, 257, 263, 267, 271, 300, 302, 304, 304, 324, 325, 343, 347, 356, 356, 364, 371, 390, 391, 392, 398, 423, 425, 455, 458, 470, 472, 474, 477, 490, 490, 549, 553, 556, 556, 568, 571, 616, 619, 629, 638, 644, 644, 696, 697, 703, 703, 708, 709, 721, 723, 729, 730, 747, 749, 756, 762, 773, 775, 831, 834, 882, 883, 891, 901, 909, 914, 923, 925, 941, 944, 947, 948, 968, 973, 976, 992, 1010, 1029, 1029, 1052, 1060, 1071, 1073, 1078, 1081, 1088, 1090, 1101, 1104, 1122, 1210, 1220, 1257, 1258, 1303, 1313, 1318, 1320, 1396, 1398, 1424, 1452, 3052, 3065, 3427, 3436], "q = (0, 0, 1/2)": [37, 37, 41, 41, 62, 62, 71, 71, 76, 76, 81, 81, 88, 88, 99, 99, 110, 110, 113, 113, 127, 127, 143, 143, 149, 149, 160, 160, 168, 168, 180, 180, 183, 183, 191, 191, 214, 214, 260, 260, 269, 269, 296, 296, 304, 304, 332, 332, 336, 336, 355, 355, 365, 365, 389, 389, 394, 394, 427, 427, 464, 464, 472, 472, 486, 486, 492, 492, 550, 550, 557, 557, 568, 568, 618, 618, 632, 632, 646, 646, 697, 697, 703, 703, 709, 709, 719, 719, 730, 730, 750, 750, 763, 763, 776, 776, 830, 830, 882, 882, 899, 899, 912, 912, 926, 926, 936, 936, 944, 944, 975, 975, 995, 995, 1019, 1019, 1038, 1038, 1051, 1051, 1067, 1067, 1084, 1084, 1102, 1102, 1117, 1117, 1210, 1210, 1266, 1266, 1306, 1306, 1320, 1320, 1406, 1406, 1416, 1416, 3066, 3066, 3431, 3431], "q = (0, 1/2, 1/2)": [44, 44, 60, 60, 63, 63, 75, 75, 82, 82, 84, 84, 101, 101, 106, 106, 116, 116, 120, 120, 123, 123, 132, 132, 148, 148, 163, 163, 170, 170, 180, 180, 184, 184, 194, 194, 199, 199, 260, 260, 268, 268, 299, 299, 305, 305, 327, 327, 344, 344, 355, 355, 366, 366, 391, 391, 396, 396, 424, 424, 456, 456, 472, 472, 474, 474, 490, 490, 553, 553, 555, 555, 569, 569, 618, 618, 633, 633, 644, 644, 697, 697, 703, 703, 708, 708, 722, 722, 730, 730, 748, 748, 760, 760, 774, 774, 833, 833, 883, 883, 895, 895, 911, 911, 923, 923, 942, 942, 946, 946, 973, 973, 983, 983, 1025, 1025, 1042, 1042, 1060, 1060, 1079, 1079, 1083, 1083, 1102, 1102, 1108, 1108, 1214, 1214, 1257, 1257, 1308, 1308, 1319, 1319, 1397, 1397, 1438, 1438, 3059, 3059, 3431, 3431], "q = (1/2, 1/2, 0)": [51, 62, 63, 64, 72, 73, 78, 80, 84, 86, 87, 90, 96, 99, 102, 107, 108, 112, 114, 120, 137, 139, 143, 144, 147, 151, 156, 157, 167, 168, 184, 185, 197, 199, 210, 215, 259, 268, 271, 276, 280, 288, 291, 297, 313, 317, 326, 329, 331, 334, 345, 352, 358, 368, 374, 376, 394, 402, 405, 405, 446, 451, 458, 462, 466, 467, 474, 478, 545, 550, 560, 561, 609, 610, 622, 628, 636, 637, 641, 641, 656, 662, 694, 694, 702, 702, 709, 711, 721, 722, 732, 736, 751, 760, 795, 796, 851, 855, 885, 887, 898, 903, 911, 916, 935, 939, 945, 951, 967, 970, 979, 988, 991, 994, 998, 1016, 1029, 1037, 1049, 1051, 1067, 1071, 1078, 1082, 1087, 1098, 1103, 1116, 1206, 1218, 1268, 1273, 1301, 1316, 1317, 1324, 1396, 1399, 1423, 1438, 3052, 3062, 3426, 3432], "q = (1/2, 0, 1/2)": [53, 53, 62, 62, 68, 68, 76, 76, 86, 86, 89, 89, 97, 97, 105, 105, 112, 112, 117, 117, 127, 127, 132, 132, 149, 149, 163, 163, 169, 169, 178, 178, 182, 182, 206, 206, 262, 262, 274, 274, 286, 286, 295, 295, 319, 319, 327, 327, 346, 346, 351, 351, 360, 360, 366, 366, 400, 400, 403, 403, 451, 451, 461, 461, 472, 472, 484, 484, 545, 545, 559, 559, 609, 609, 627, 627, 639, 639, 646, 646, 658, 658, 694, 694, 702, 702, 710, 710, 720, 720, 736, 736, 757, 757, 793, 793, 854, 854, 884, 884, 906, 906, 913, 913, 933, 933, 945, 945, 966, 966, 980, 980, 999, 999, 1017, 1017, 1034, 1034, 1047, 1047, 1059, 1059, 1073, 1073, 1095, 1095, 1119, 1119, 1230, 1230, 1265, 1265, 1306, 1306, 1321, 1321, 1398, 1398, 1415, 1415, 3060, 3060, 3428, 3428], "q = (1/2, 1/2, 1/2)": [54, 54, 66, 66, 71, 71, 79, 79, 83, 83, 87, 87, 100, 100, 106, 106, 110, 110, 120, 120, 135, 135, 142, 142, 149, 149, 159, 159, 168, 168, 183, 183, 200, 200, 213, 213, 264, 264, 271, 271, 285, 285, 294, 294, 316, 316, 326, 326, 333, 333, 349, 349, 362, 362, 375, 375, 400, 400, 404, 404, 449, 449, 460, 460, 467, 467, 475, 475, 548, 548, 560, 560, 609, 609, 626, 626, 636, 636, 641, 641, 659, 659, 694, 694, 702, 702, 710, 710, 722, 722, 734, 734, 756, 756, 796, 796, 853, 853, 887, 887, 899, 899, 912, 912, 937, 937, 950, 950, 970, 970, 979, 979, 993, 993, 1009, 1009, 1036, 1036, 1049, 1049, 1069, 1069, 1080, 1080, 1091, 1091, 1110, 1110, 1212, 1212, 1268, 1268, 1312, 1312, 1318, 1318, 1398, 1398, 1430, 1430, 3057, 3057, 3429, 3429], "q = (1/2, 0, 0)": [54, 56, 60, 64, 70, 70, 73, 73, 84, 86, 89, 91, 95, 97, 104, 109, 110, 111, 116, 118, 120, 131, 134, 138, 146, 157, 159, 166, 172, 173, 174, 178, 184, 186, 199, 207, 260, 262, 274, 274, 285, 287, 294, 295, 315, 321, 324, 331, 343, 346, 351, 355, 355, 365, 366, 368, 395, 401, 404, 405, 449, 454, 458, 462, 472, 473, 484, 485, 541, 548, 557, 562, 609, 610, 622, 631, 636, 642, 644, 650, 655, 660, 693, 694, 701, 703, 708, 712, 720, 720, 735, 738, 752, 761, 790, 794, 851, 856, 884, 884, 905, 908, 911, 918, 928, 937, 943, 946, 964, 972, 976, 987, 995, 1002, 1009, 1021, 1028, 1040, 1045, 1047, 1056, 1063, 1072, 1074, 1089, 1095, 1122, 1125, 1221, 1243, 1261, 1270, 1302, 1307, 1320, 1324, 1388, 1404, 1413, 1416, 3054, 3064, 3426, 3430]}, "dispersion_cm-1": {"(ζ, 0, 0)": {"ζ = 0": [0, 0, 0, 53, 62, 62, 66, 68, 71, 78, 87, 87, 89, 96, 99, 106, 111, "…", 1418, 3054, 3068, 3426, 3432], "ζ = 1/4*": [34, 35, 59, 60, 64, 67, 72, 75, 77, 85, 86, 90, 90, 94, 101, "…", 1417, 3054, 3066, 3426, 3431], "ζ = 1/2": [54, 56, 60, 64, 70, 70, 73, 73, 84, 86, 89, 91, 95, 97, 104, "…", 1416, 3054, 3064, 3426, 3430]}, "(0, ζ, 0)": {"ζ = 0": [0, 0, 0, 53, 59, 62, 65, 68, 72, 80, 87, 89, 92, 96, 99, 107, 107, "…", 1450, 3051, 3070, 3425, 3437], "ζ = 1/4*": [23, 38, 52, 59, 61, 63, 69, 73, 78, 79, 84, 86, 92, 95, 104, "…", 1451, 3051, 3067, 3426, 3436], "ζ = 1/2": [32, 53, 59, 63, 64, 70, 74, 75, 82, 84, 84, 87, 91, 97, 98, "…", 1452, 3052, 3065, 3427, 3436]}, "(0, 0, ζ)": {"ζ = 0": [0, 0, 0, 53, 59, 62, 66, 69, 71, 78, 87, 87, 90, 96, 100, 106, 107, "…", 1418, 3065, 3068, 3430, 3432], "ζ = 1/4*": [21, 22, 36, 50, 54, 63, 68, 69, 71, 79, 82, 86, 89, 95, 101, "…", 1418, 3065, 3067, 3431, 3432], "ζ = 1/2": [37, 37, 41, 41, 62, 62, 71, 71, 76, 76, 81, 81, 88, 88, 99, 99, 110, 110, 113, 113, 127, 127, 143, 143, 149, 149, 160, 160, 168, 168, "…", 1320, 1320, 1406, 1406, 1416, 1416, 3066, 3066, 3431, 3431]}}, "density_of_states": {"bin_width_cm-1": 200, "percent_of_modes": [24, 16, 11, 16, 12, 10, 6, 2, 0, 0, 0, 0, 0, 0, 0, 1, 0, 1]}, "mean_frequency_cm-1": 662, "mean_frequency_by_element_cm-1": {"Ba": 99, "H": 1726, "B": 869, "O": 532}, "debye_temperature_of_the_mean_frequency_K": 1269, "widest_gap_cm-1": 1599, "branch_groups": [{"branches": 60, "range_cm-1": [0, 427], "kinetic_energy_percent": {"O": 62, "Ba": 30}}, {"branches": 8, "range_cm-1": [446, 492], "kinetic_energy_percent": {"O": 88, "B": 12}}, {"branches": 28, "range_cm-1": [541, 797], "kinetic_energy_percent": {"O": 64, "B": 28}}, {"branches": 2, "range_cm-1": [829, 856], "kinetic_energy_percent": {"O": 57, "B": 42}}, {"branches": 30, "range_cm-1": [881, 1131], "kinetic_energy_percent": {"B": 52, "O": 39}}, {"branches": 2, "range_cm-1": [1206, 1243], "kinetic_energy_percent": {"B": 67, "O": 30}}, {"branches": 2, "range_cm-1": [1257, 1279], "kinetic_energy_percent": {"B": 56, "O": 29, "H": 14}}, {"branches": 4, "range_cm-1": [1300, 1324], "kinetic_energy_percent": {"H": 73, "B": 17}}, {"branches": 4, "range_cm-1": [1385, 1452], "kinetic_energy_percent": {"B": 72, "O": 27}}, {"branches": 2, "range_cm-1": [3051, 3070], "kinetic_energy_percent": {"H": 93}}, {"branches": 2, "range_cm-1": [3425, 3437], "kinetic_energy_percent": {"H": 94}}], "zero_point_energy_meV_per_atom": 123.0, "vibrational_free_energy_meV_per_atom": {"50 K": 123, "100 K": 121, "200 K": 114, "298 K": 101, "600 K": 36, "1000 K": -98}, "vibrational_entropy_J_per_K_mol_atoms": {"50 K": 1.5, "100 K": 4.4, "200 K": 9.9, "298 K": 14.7, "600 K": 26.5, "1000 K": 37.4}, "isochoric_heat_capacity_J_per_K_mol_atoms": {"50 K": 2.8, "100 K": 5.8, "200 K": 10.3, "298 K": 13.8, "600 K": 19.8, "1000 K": 22.5}, "isochoric_specific_heat_at_298_K_J_per_g_K": 0.481, "mean_on_site_force_constant_N_per_m": {"Ba": 102, "H": 243, "B": 554, "O": 385}, "rms_displacement_along_one_axis_at_298_K_Å": {"Ba": 0.093, "H": 0.149, "B": 0.082, "O": 0.099}, "rms_displacement_along_one_axis_at_0_K_Å": {"Ba": 0.038, "H": 0.123, "B": 0.052, "O": 0.058}, "rms_displacement_by_axis_at_298_K_Å": {"Ba": {"a": 0.094, "b": 0.093, "c": 0.093}, "H": {"a": 0.159, "b": 0.142, "c": 0.144}, "B": {"a": 0.08, "b": 0.081, "c": 0.085}, "O": {"a": 0.103, "b": 0.093, "c": 0.1}}}, "ground_state": {"method": "r²SCAN", "program": "dft", "energy_above_hull_meV_per_atom": 0, "magnetic_order": "none"}, "notes_on_the_results": {"notes": ["The zone's boundary is listed only where a wave doubles the cell. The softest mode there has 71% of its kinetic energy on Ba and 22% on O. Ba moves furthest."]}, "run_times": {"this_property": ["r²SCAN single point, 649 runs: from 11 s (48 atoms, 32 k-points) to 84 s (96 atoms, 16 k-points) on 16 vCPUs, summing to 7.9 h.", "r²SCAN DFPT permittivity and Born charges with their ground state (48 atoms, 18 k-points, further k-points of its own for the field's response): 39 s on 16 vCPUs (Intel Xeon).", "phonopy, phonon spectrum and thermal properties from given force constants (48 atoms): 20 s on 4 vCPUs (AMD EPYC).", "phonopy, phonon density of states from given force constants (48 atoms): 10 s on 4 vCPUs (AMD EPYC).", "phonopy, phonon dispersion from given force constants (48 atoms): 3 s on 4 vCPUs (AMD EPYC).", "Together these used 126 vCPU-hours."]}}